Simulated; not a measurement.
{"formula": "MoCrNiRh", "space_group": "Pmmm", "property": "plasma frequency and Fermi velocity", "method": {"name": "r²SCAN", "program": "The DFT code and BoltzTraP2 26.3.1", "known_error": "In our tests on 28 metals, its plasma frequencies missed the measured ones by 13% in the median and were mostly too high, most of all in the magnets Fe and FeSn, at 1.7 and 2.6 times the measured."}, "notes": ["BoltzTraP2 interpolated the bands from 629 irreducible k-points. The sums over the Fermi surface are at 300 K, without spin–orbit coupling. The plasma frequency is Drude's, unscreened. All electrons are taken to have one mean free path λ, which isn't calculated. Correlations that make electrons heavier are left out.", "These are the figures of the magnetic order that is given, and can change much with that order.", "The remaining notes are on the crystal's structure and ground state.", "r²SCAN puts the magnetic metals Cr, Fe and Co too low in energy beside many of their compounds, so one that has been made can seem unstable, most of all where that element is among its competing phases.", "r²SCAN can give a metal moments that are too large, or that the real one lacks, and can choose the wrong order."], "structure": {"cell": {"a": 3.694, "b": 3.697, "c": 3.821}, "sites": [["Mo", "1a", 0, 0, 0], ["Cr", "1f", 0.5, 0.5, 0], ["Ni", "1d", 0.5, 0, 0.5], ["Rh", "1g", 0, 0.5, 0.5]], "relaxed_in": "r²SCAN", "starting_structure": "a calculated one from the Alexandria database"}, "values": {"plasma_frequency_eV": 5.13, "rms_fermi_velocity_1e5_m_per_s": 4.4, "resistivity_times_mean_free_path_1e-16_ohm_m2": 9.15, "lowest_plasma_frequency_eV": 4.63, "highest_plasma_frequency_eV": 5.65, "resistivity_times_mean_free_path_along_best_axis_1e-16_ohm_m2": 8.17, "resistivity_times_mean_free_path_along_worst_axis_1e-16_ohm_m2": 10.6, "spin_polarisation_of_current_percent": -17}, "ground_state": {"method": "r²SCAN", "program": "dft", "energy_above_hull_meV_per_atom": 97, "magnetic_order": "ferrimagnetic"}, "notes_on_the_results": {"notes": ["The plasma frequency is 5.65 eV along c, 5.07 along b and 4.63 along a, with a root mean square of 5.13.", "The resistivity times λ is 8.17 × 10⁻¹⁶ Ω m² along c, 8.99 along b and 10.6 along a, with a harmonic mean of 9.15.", "The mean plasma frequency is 3.31 eV for the majority spin and 3.92 eV for the minority spin, which add in squares. In these sums the two spins have 0.30 and 0.38 states per eV and atom, with root-mean-square velocities of 4.29 and 4.49 × 10⁵ m/s. With one relaxation time, the current's spin polarisation is 17%, in favour of the minority spin."]}, "run_times": {"this_property": ["r²SCAN single point with band energies, 3 runs (4 atoms, 4,056 k-points, spin-polarised): from 16 s (bands at 320 k-points) to 20 s (bands at 629 k-points) on 16 vCPUs (AMD EPYC), summing to 55 s.", "BoltzTraP2, band interpolation and Boltzmann transport, 2 runs (4 atoms): 15 s (12 bands, 225 irreducible k-points) and 18 s (13 bands, 629 irreducible k-points) on 4 vCPUs (AMD EPYC).", "Together these used 17 vCPU-minutes."]}}